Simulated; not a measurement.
{"formula": "InAl3P4", "space_group": "P-43m", "property": "a dopant's or impurity's charge states, levels and formation energy", "of": {"defect": "Er on In's site"}, "series": ["Guests on In's site in InAl3P4 (P-43m)", "Er on In's site in different crystals"], "results": {"r²SCAN": {"method": {"name": "r²SCAN supercell at one k-point, searched from several starting structures in PBEsol, corrected for its size, and set against HSE06's band edges, with the energies of the states that are stable or nearly so from a larger supercell of 96 atoms, with the 4f electrons of Er held in the core, as many as Er³⁺ has", "program": "VASP 6.6.1 for the supercells and the alignment of the band edges, and our DFT code for the host's permittivities, gap in HSE06 and competing phases, with our own scripts for the search, the relaxations and the size correction", "known_error": "As it's run here, against 16 measured levels of s and p elements on a site (12 in Si or Ge), this method was 0.09 eV off on average, or 7% of the gap (34% at worst), where guessing mid-gap is 31% off. That passed our mark. It gave no value for 2 more. The tests of the method as it's run here weren't blind: the calculation, and our rules for which values count, were refined after results on those cases had been seen, though nothing was fitted to them. Any level at which the 4f shell of Er gains or loses an electron is missing, and so is any charge that needs one. Formation energies were checked only for 8 interstitial 3d metals in Si, and were 0.43 eV (16%) from measured ones on average, and mostly too low.", "formation_energies": "They are VASP's, all raised by 0.07 eV, which is our DFT code's difference from it on single points at a charge of 0, each with its own elements. That is because VASP's PAW files here are lighter."}, "values": {"host_band_gap_in_HSE06_eV": 2.4, "stable_charges": [0], "transition_levels": [], "formation_energy_with_fermi_level_at_valence_band_top_eV": {"+1": 2.4, "0": 2.0, "-1": 4.81}, "formation_energy_with_fermi_level_in_mid_gap_eV": 2.0, "growth_for_these_energies": {"favours_the_defect": "most", "chemical_potentials_from_elements_at_0_K_eV": {"Er": -2.9, "In": 0.0}, "in_equilibrium_with": ["the phases into which the crystal would decompose, in its place", "solid InP from the Materials Project", "solid ErP from the Materials Project"]}}, "bader_charges": {"method": "Bader's partition of r²SCAN's density in our DFT code, on VASP's structures and spins, in units of e. They are usually much smaller than formal charges.", "by_the_cell's_charge": {"0": {"guest": 1.76, "atom_that_it_replaces": 0.95, "nearest_neighbours": [{"element": "P", "count": 4, "mean_charge": -2.09, "in_the_perfect_crystal": -1.89}]}}}, "second_code": {"method": "Our DFT code repeated the stable states in r²SCAN as single points on VASP's structures and spins, with its own PAW files and its own energies of the elements. It then searched each for a lower electronic state, with the spin free and the atoms held. The structures, the band edges, any change in a larger supercell and any hydrogen-like estimate are taken from the first calculation, so those aren't checked.", "formation_energy_from_the_elements_in_mid_gap": {"VASP_eV": -0.98, "dft_eV": -0.9, "difference_as_percent": 7.5}, "search_by_charge": {"0": "It found no state more than 0.05 eV lower."}}}, "HSE06": {"method": {"name": "HSE06 supercell at one k-point, with the atoms relaxed from where r²SCAN left them after a search in PBEsol, and corrected for its size, with r²SCAN's changes of energy in a larger supercell of 96 atoms, with the 4f electrons of Er held in the core, as many as Er³⁺ has", "program": "Our DFT code, after the semilocal runs in VASP 6.6.1, with our own scripts for the search, the relaxations and the size correction", "known_error": "As it's run here, against 18 measured levels of s and p elements on a site (13 in Si or Ge), this method was 0.08 eV off on average, or 9% of the gap (36% at worst), and mostly too high, where guessing mid-gap is 32% off. That passed our mark. The tests of the method as it's run here weren't blind: the calculation, and our rules for which values count, were refined after results on those cases had been seen, though nothing was fitted to them. Any level at which the 4f shell of Er gains or loses an electron is missing, and so is any charge that needs one."}, "values": {"host_band_gap_eV": 2.4, "stable_charges": [0], "transition_levels": []}}, "DD-RSH-CAM": {"method": {"name": "DD-RSH-CAM supercell at one k-point, with the atoms relaxed from where r²SCAN left them after a search in PBEsol, and corrected for its size, with r²SCAN's changes of energy in a larger supercell of 96 atoms, with the 4f electrons of Er held in the core, as many as Er³⁺ has", "program": "Our DFT code, after the semilocal runs in VASP 6.6.1, with our own scripts for the search, the relaxations and the size correction", "known_error": "As it's run here, against 16 measured levels of s and p elements on a site (13 in Si or Ge), this method was 0.10 eV off on average, or 10% of the gap (42% at worst), and mostly too high, where guessing mid-gap is 31% off. That passed our mark. It gave no value for 2 more. The tests of the method as it's run here weren't blind: the calculation, and our rules for which values count, were refined after results on those cases had been seen, though nothing was fitted to them. Any level at which the 4f shell of Er gains or loses an electron is missing, and so is any charge that needs one."}, "values": {"host_band_gap_eV": 2.55, "stable_charges": [0], "transition_levels": []}}}, "agreement": "The functionals r²SCAN, HSE06 and DD-RSH-CAM agree that this defect stays neutral, with no donor or acceptor level. These results aren't independent: the hybrids start from r²SCAN's structures and spins, or from each other's, and try no other charge, and r²SCAN takes HSE06's band edges.", "formation_energy_from_the_elements_in_mid_gap": {"about": "The guest comes from its element at 0 K, and any atom that it replaces returns to its own, so no compound limits their chemical potentials. The Fermi level is in the middle of HSE06's gap, and each method has its own lowest charge there. The elements have r²SCAN's structures and magnetic orders in each method, but for weak moments and moves worth under 0.05 eV, and any change that r²SCAN found in a larger supercell is added in each. Unless it's noted otherwise, the r²SCAN and rev-vdW-DF2 values are VASP's, shifted by our DFT code's difference from it on single points in r²SCAN. The HSE06 value comes from the same code and supercells as its levels, with no dispersion forces. The rev-vdW-DF2 value comes from single points in VASP on r²SCAN's structures and spins, at each charge within 0.5 eV of the lowest in r²SCAN. HSE06's and rev-vdW-DF2's formation energies haven't been checked against measurements. The 4f electrons of Er are held in the core, in the metal too, which may move all these values alike by some tenths of an eV.", "r²SCAN": {"program": "VASP, shifted towards our DFT code", "charge": 0, "energy_eV": -0.9}, "HSE06": {"program": "our DFT code", "charge": 0, "energy_eV": -0.93, "by_charge_with_fermi_level_at_valence_band_top_eV": {"0": -0.93}}, "rev-vdW-DF2": {"program": "VASP, shifted towards our DFT code", "charge": 0, "energy_eV": -0.78}, "agreement": {"on_the_sign": "they agree", "spread_eV": 0.15, "spread_as_percent_of_the_mean_size": 17}}, "explaining_quantities": {"about": "These are for the first supercell, and the charges that came out stable, except those whose energy is only an estimate. Each functional relaxes from the last one's structure, and stops once it's predicted to gain under 8 meV more (16 in r²SCAN, after its first step), so distances may be a few hundredths of an Å off its own minimum, or still the last one's. One k-point can split bonds that should be equal, by as much as 6% for a soft centre in a narrow gap, and so a splitting of that size doesn't show a real distortion. A guest's move off its site may be false too. Orbitals are Kohn–Sham ones at the supercell's one k-point, which misses the band edges, and count from that functional's own valence-band top with no correction for the cell's charge, so they aren't transition levels. The nearest atoms needn't all be bonded.", "host_band_edges_on_r²SCAN's_structure_with_the_mean_potentials_aligned": {"r²SCAN": {"valence_band_top_eV": 0.0, "conduction_band_bottom_eV": 2.06}, "HSE06": {"valence_band_top_eV": -0.28, "conduction_band_bottom_eV": 2.12}}, "host_static_permittivity_in_r²SCAN_principal_values": [10.2, 10.2, 10.2], "r²SCAN": {"moments_and_shares": "within VASP's atomic spheres", "nearest_atoms_of_the_replaced_atom_Å": {"P": [2.52, 2.52, 2.52, 2.52]}, "by_charge": {"0": {"nearest_atoms_Å": {"P": [2.63, 2.64, 2.64, 2.65]}, "guest_off_its_site_Å": 0.02, "largest_move_of_a_host_atom_Å": 0.12, "the_cell's_moment_μB": 0, "highest_filled_orbital": {"eV": -0.34, "percent_on_the_guest": 20}, "lowest_empty_orbital": {"eV": 2.39, "percent_on_the_guest": 28}}}}, "HSE06": {"moments_and_shares": "Hirshfeld's and Voronoi's, in our DFT code", "nearest_atoms_of_the_replaced_atom_Å": {"P": [2.52, 2.52, 2.52, 2.52]}, "by_charge": {"0": {"nearest_atoms_Å": {"P": [2.63, 2.63, 2.63, 2.63]}, "guest_off_its_site_Å": 0.02, "largest_move_of_a_host_atom_Å": 0.12, "the_cell's_moment_μB": 0, "highest_filled_orbital": {"eV": -0.41, "percent_on_the_guest": 5}, "lowest_empty_orbital": {"eV": 2.76, "percent_on_the_guest": 7}}}}, "DD-RSH-CAM": {"moments_and_shares": "Hirshfeld's and Voronoi's, in our DFT code", "nearest_atoms_of_the_replaced_atom_Å": {"P": [2.52, 2.52, 2.52, 2.52]}, "by_charge": {"0": {"nearest_atoms_Å": {"P": [2.63, 2.63, 2.64, 2.64]}, "guest_off_its_site_Å": 0.02, "largest_move_of_a_host_atom_Å": 0.12, "the_cell's_moment_μB": 0, "highest_filled_orbital": {"eV": -0.4, "percent_on_the_guest": 6}, "lowest_empty_orbital": {"eV": 2.92, "percent_on_the_guest": 7}}}}}, "structure": {"host": {"relaxed_in": "r²SCAN", "relaxed_by": "our DFT code", "cell": {"a": 5.579}, "sites": [["In", "1a", 0, 0, 0], ["Al", "3c", 0, 0.5, 0.5], ["P", "4e", 0.261, 0.261, 0.261]], "starting_structure": "an ordered model of a disordered alloy, made by putting other elements into a structure from the Materials Project or the Crystallography Open Database and relaxing it with the learned potential PET-OMat"}, "defect_in_r²SCAN": {"supercell_vectors_Å": [[-5.579, -5.579, 5.579], [-5.579, 5.579, 5.579], [-5.579, 0.0, -11.159]], "the_16_nearest_atoms_from_the_guest_by_charge_Å": {"0": [["P", -1.51, 1.51, -1.54], ["P", 1.54, 1.51, 1.52], ["P", -1.51, -1.55, 1.51], ["P", 1.52, -1.54, -1.52], ["Al", -2.8, -0.02, 2.8], ["Al", -2.8, 2.8, -0.02], ["Al", 0.02, 2.8, 2.8], ["Al", 0.0, 2.8, -2.82], ["Al", -2.8, -0.01, -2.82], ["Al", 2.83, 2.8, 0.0], ["Al", 2.82, -0.02, -2.81], ["Al", 2.82, -0.01, 2.8], ["Al", -2.8, -2.83, -0.01], ["Al", 0.01, -2.83, 2.8], ["Al", 2.82, -2.83, -0.01], ["Al", 0.0, -2.83, -2.82]]}}}, "notes": {"on all the methods": ["Charges from +2 to −2 were calculated, in a supercell of 48 atoms whose images lie 9.7 Å apart. There, at one mean-value k-point, away from Γ, VASP relaxed 30 defect structures with PBEsol, and then, with r²SCAN, the best at each charge that the defect held. A relaxation stops, often at its first step in the second functional, once it is predicted to gain under 4 meV more in the first or 8 meV in the second (16 after its first step), and that gain is counted. One that runs out of steps may have up to 50 meV left. The size correction (after Kumagai and Oba) uses a static permittivity of 10.2. Of the structures in PBEsol, 12 began from random distortions, at charges of +1, 0 and −1. Where PBEsol left other forms near the best there, the lowest few were relaxed in r²SCAN too. Last, one in PBEsol began from the best structure of a nearby charge. That stage found no clearly lower state that is counted.", "The 4f electrons of Er are held in the core, so any band edge, level or trapping that they would bring is left out.", "An electron that might trap itself beside it wasn't sought.", "Only the nearest neighbours are listed, so longer bonds may be left out.", "Every value leaves out spin–orbit coupling, which in r²SCAN narrows the host's gap by 0.04 eV (2%).", "The host was relaxed with its symmetry kept. On a coarser k-mesh that both codes took, VASP's gap with the supercell's PAW files differs from our DFT code's in HSE06 by +0.001 eV (+0.1%), and in DD-RSH-CAM by +0.004 eV (+0.1%).", "DD-RSH-CAM's share of exact exchange comes from the electronic permittivity in r²SCAN, and wasn't made self-consistent. Fitted to the screening in the random-phase approximation on r²SCAN's bands, its inverse range is 1.23 Å⁻¹.", "The search can still miss a lower structure. In 91 settled defects of a random sample, twelve further random starting structures at each charge that they held lowered the least energy at some Fermi level by over 0.1 eV in 11, in r²SCAN's first supercell. The median of those falls was 0.4 eV (17% of the gap), and the largest 1.9 eV. Counting unstable charges too, 27 of 424 states fell by over 0.1 eV. This record's values include no such further random structures.", "To scale any error here, 0.1 eV is 4.2% of this crystal's gap in HSE06. The tests and other runs of ours that the methods' notes cite mostly used earlier builds of the programs."], "on r²SCAN": ["Aligned by the mean electrostatic potential, HSE06's valence-band top lies 0.28 eV below r²SCAN's, and its conduction-band bottom 0.06 eV above r²SCAN's, whose gap is 2.06 eV with the supercell's settings. Unless it is said below, a deep level stays put while those edges move, so its depth changes by that edge's shift.", "With r²SCAN, VASP also relaxed the states that are stable or nearly so in a larger supercell, of 96 atoms whose images lie 13.7 Å apart, and corrected them likewise. That changed their energies by +0.01 eV at 0. The results include those changes, while the structures are the first cell's. Any other charge takes the change of the nearest one that was repeated. Counting from the valence-band top, the first cell alone gave no level in the gap.", "The defect is neutral at every Fermi level, with no level in the gap. No positive state was found to be stable in the gap (though the crossing (+1/0) lies only 0.40 eV inside the valence band). No negative state was found to be stable in the gap (though the crossing (0/−1) lies only 0.41 eV inside the conduction band).", "At a charge of 0, it has 4 P at 2.64 Å, where In had 4 P at 2.52 Å.", "These energies put the crystal 12 meV per atom above its competing phases of other formulas, which is within the functional's error, so it is taken as level with them, which narrows the chemical potentials' range or fixes them.", "With the Fermi level at the valence-band top, the formation energy is 3.32 eV at a charge of +2 and 7.88 eV at −2. By these runs those charges are never stable, and in a larger cell the defect may not keep them.", "At a charge of +1 and −1, where it isn't stable, the last carriers may be the band's own, which only so small a cell holds near the defect. HSE06 often makes so wide a gap too narrow, by a few tenths of an eV or, in the widest, by over 2 eV, so levels may lie further from one edge or both than is given, and one just inside the true gap may be missed. The edges' error also passes into the formation energies of charged states, and of those with a shallow or localised carrier.", "The chemical potentials rest on energies at 0 K in r²SCAN, by our DFT code, of the elements, the host and any competing phases, each relaxed within its symmetry and searched for lower magnetic states in small cells. Those phases were picked from lists of known and predicted crystals by earlier calculations and learned potentials' estimates, so one may have been missed. Unmeasured cells that seem to be only the host with a little of the guest weren't counted.", "The formation energy depends only on the difference between the two chemical potentials, and other pairs may give the same.", "In our DFT code's runs too the 4f electrons of Er were held in the core, which can put a potential that is counted from the metal some tenths of an eV off."], "on HSE06": ["Our DFT code then relaxed the perfect cell and five of the defect's structures in HSE06, on the same lattice. The perfect cell's atoms moved by up to 0.01 Å, which gained 0.00 eV, and the defect's structures were given the same moves beforehand. The valence-band top and the gap of 2.40 eV are HSE06's by our DFT code for the crystal's own cell, whose atoms were relaxed likewise, but on a k-mesh and with its symmetry kept. That hardly changed the gap.", "At each structure's end our DFT code searched for a lower electronic state, with the net spin free. The atoms were held in that search, so it can miss a state that is lower only once they have moved. For the states that count it found none more than 0.03 eV lower.", "With r²SCAN, VASP also relaxed the states that are stable or nearly so in a larger supercell, of 96 atoms whose images lie 13.7 Å apart, and corrected them likewise. That changed their energies by +0.01 eV at 0. HSE06 wasn't run in that cell, and its energies at those charges are given the same changes. Any other charge takes the change of the nearest one that was repeated.", "The defect is neutral at every Fermi level, with no level found in the gap. No positive state was found to be stable in the gap (though the crossing (+1/0) lies only 0.28 eV inside the valence band). No negative state was found to be stable in the gap (though the crossing (0/−1) lies only 0.33 eV inside the conduction band).", "Counting from the valence-band top, the study from r²SCAN's energies, in the same gap, has no level in the gap.", "At a charge of 0, it has 4 P at 2.63 Å, where In had 4 P at 2.52 Å.", "The defect's own relaxation in HSE06 gained 0.01 eV at +2, 0.03 eV at +1, 0.00 eV at 0, 0.00 eV at −1 and 0.00 eV at −2.", "HSE06 often makes so wide a gap too narrow, by a few tenths of an eV or, in the widest, by over 2 eV, so levels may lie further from one edge or both than is given, and one just inside the true gap may be missed."], "on DD-RSH-CAM": ["Our DFT code then relaxed the perfect cell and five of the defect's structures in DD-RSH-CAM, on the same lattice. The perfect cell's atoms hardly moved. The valence-band top and the gap of 2.55 eV are DD-RSH-CAM's by our DFT code for the crystal's own cell, whose atoms were relaxed likewise, but on a k-mesh and with its symmetry kept. That hardly changed the gap. DD-RSH-CAM's share of exact exchange falls from 100% at short range to 13% at long range, which is the inverse of the crystal's electronic permittivity, and is half way between at 0.4 Å.", "At each structure's end our DFT code searched for a lower electronic state, with the net spin free. The atoms were held in that search, so it can miss a state that is lower only once they have moved. For the states that count it found none more than 0.03 eV lower.", "With r²SCAN, VASP also relaxed the states that are stable or nearly so in a larger supercell, of 96 atoms whose images lie 13.7 Å apart, and corrected them likewise. That changed their energies by +0.01 eV at 0. DD-RSH-CAM wasn't run in that cell, and its energies at those charges are given the same changes. Any other charge takes the change of the nearest one that was repeated.", "The defect is neutral at every Fermi level, with no level found in the gap. No positive state was found to be stable in the gap (though the crossing (+1/0) lies only 0.15 eV inside the valence band). No negative state was found to be stable in the gap (though the crossing (0/−1) lies only 0.23 eV inside the conduction band).", "Counting from the valence-band top, the study from r²SCAN's energies, in HSE06's gap of 2.4 eV, has no level in the gap.", "At a charge of 0, it has 4 P at 2.63 Å, where In had 4 P at 2.52 Å.", "The defect's own relaxation in DD-RSH-CAM gained 0.01 eV at +2, 0.03 eV at +1, 0.00 eV at 0, 0.00 eV at −1 and 0.00 eV at −2."]}, "run_times": ["HSE06 single point, with a search for lower states, in our DFT code (48 atoms): 98 s on 8 vCPUs (AMD EPYC).", "HSE06 relaxation, with a search for lower states, in our DFT code, 6 runs (48 atoms): 95 to 1,417 s each on 8 vCPUs (Intel Xeon).", "HSE06 band edges of the host in our DFT code, 2 runs (8 atoms): 6 s each on 16 vCPUs (AMD EPYC).", "HSE06 relaxation of the host's own cell in our DFT code (8 atoms): 13 s on 8 vCPUs (AMD EPYC).", "DD-RSH-CAM single point, with a search for lower states, in our DFT code (48 atoms): 145 s on 8 vCPUs (AMD EPYC).", "DD-RSH-CAM relaxation, with a search for lower states, in our DFT code, 6 runs (48 atoms): 62 to 707 s each on 8 vCPUs (AMD EPYC, Intel Xeon).", "DD-RSH-CAM band edges of the host in our DFT code, 2 runs (8 atoms): 11 to 24 s each on 16 vCPUs (Intel Xeon).", "DD-RSH-CAM relaxation of the host's own cell in our DFT code (8 atoms): 36 s on 8 vCPUs (Intel Xeon).", "HSE06 single point of a reference in our DFT code, 2 runs (1 to 2 atoms): 21 to 26 s each on 8 vCPUs (AMD EPYC).", "r²SCAN single point, with a search for lower states, in our DFT code, 2 runs (48 atoms): 47 to 57 s each on 8 vCPUs (Intel Xeon).", "r²SCAN single point of a reference in our DFT code, 2 runs (1 to 2 atoms): 5 s each on 8 vCPUs (AMD EPYC)."]}